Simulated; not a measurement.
{"formula": "CsCl", "space_group": "Pm-3m", "property": "sound speeds, the Debye temperature, and rough estimates of the thermal conductivity", "method": {"name": "Christoffel's equation for sound, starting from the crystal as relaxed in BEEF-vdW", "program": "VASP 6.6.1", "run_in": "BEEF-vdW", "by_quantity": ["Debye temperature, longitudinal speed of sound, transverse speed of sound: BEEF-vdW, from the elastic constants"], "in_general": "The elastic constants, from strained cells in the ground state's own method, give the speeds and the Debye temperature. Cahill's model gives the conductivity of a glass, and Slack's formula a rough one for the crystal, with no scattering calculated and the anharmonicity guessed from Poisson's ratio. In our test on 51 measured crystals, with r²SCAN's elastic constants, Slack's was typically off by a factor of 2.6, either way. The ground state's own program gives the stresses. Our own scripts fit the elastic constants to them, and apply the published formulas."}, "values": {"longitudinal_sound_speed_of_a_polycrystal_in_km/s": 2.46, "shear_sound_speed_of_a_polycrystal_in_km/s": 1.37, "Debye_mean_of_the_sound_speeds_in_km/s": 1.46, "highest_sound_speed_in_any_direction_in_km/s": 2.93, "lowest_sound_speed_in_any_direction_in_km/s": 1.06, "acoustic_impedance_of_a_polycrystal_in_MRayl": 8.8, "Debye_temperature_from_the_elastic_constants_in_K": 128, "least_lattice_thermal_conductivity_at_300_K_by_Cahill's_model_in_W/(m_K)": 0.25, "lattice_thermal_conductivity_at_300_K_by_Slack's_formula_in_W/(m_K)": 1.5}, "structure": {"cell": {"a": 4.276}, "sites": [["Cs", "1a", 0, 0, 0], ["Cl", "1b", 0.5, 0.5, 0.5]], "relaxed_in": "BEEF-vdW", "starting_structure": "a measured one from the Crystallography Open Database"}, "notes_on_the_results": {"notes": ["Sound, from the elastic constants by VASP's BEEF-vdW: in a polycrystal 2.46 km/s lengthwise and 1.37 in shear, from a bulk modulus of 12.8 GPa, a shear modulus of 6.7 GPa and a density of 3.58 g/cm³. Its acoustic impedance is 8.8 MRayl.", "The three waves' speeds in km/s are 2.93, 1.06 and 1.06 along a. Over all directions they range from 1.06 to 2.93.", "Debye temperature: 128 K, from a mean speed of 1.46 km/s, which is over the single crystal's directions and weights the slowest waves most.", "Cahill's model gives 0.25 W/(m K) at 300 K for the conductivity that its lattice would have as a glass, which is roughly the least that it could have.", "Slack's formula gives 1.5 W/(m K) at 300 K, for 2 atoms in the primitive cell and a Grüneisen parameter of 1.64, which is only guessed from Poisson's ratio, 0.28. No scattering of phonons was calculated."]}, "run_times": {"this_calculation": ["The learned potential PET-OMat, finite-difference Hessian to precondition DFT's relaxation, 2 runs (2 atoms): 1 s each on 4 vCPUs (AMD EPYC).", "VASP, BEEF-vdW relaxation in a fixed cell for the elastic constants, 2 runs (2 atoms, 256 k-points, 1 step): 16 to 28 s each on 16 vCPUs (AMD EPYC).", "Together these used 12 vCPU-minutes."]}}